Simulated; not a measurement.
{"formula": "ScAl7N8", "space_group": "Cm", "property": "point defect", "of": {"defect": "Mg on Sc's site"}, "method": {"name": "DD-RSH-CAM supercell at one k-point, with the atoms relaxed from where r²SCAN left them after a search in PBEsol, and corrected for its size, with r²SCAN's changes of energy in a larger supercell of 128 atoms", "program": "VASP 6.6.1, with our DFT code for the band gap and the permittivities, and pydefect 0.10.1 for the correction", "known_error": "Four deep acceptors' levels were 0.4 to 1.2 eV deeper than measured; those tests had no larger supercell and no relaxation in the hybrid."}, "notes": ["Charges from +1 to −1 were calculated, in a supercell of 64 atoms whose images lie 9.8 Å apart. There, at one mean-value k-point, away from Γ, VASP relaxed eleven defect structures with PBEsol, and then, with r²SCAN, the best at each charge that the defect held. A relaxation stops, often at its first step in the second functional, once it is predicted to gain under 4 meV more in the first or 8 meV in the second, and that gain is counted. One that runs out of steps may have up to 50 meV left. The size correction (after Kumagai and Oba) uses a static permittivity of 8.4 to 10.0 by axis.", "Only the nearest neighbours are listed, so longer bonds may be left out.", "The remaining notes are on the crystal's structure and ground state.", "The gap in r²SCAN is typically 20 to 30% too narrow, by our tests."], "values": {"host_band_gap_eV": 6.07, "stable_charges": [0, -1], "further_charges_may_be_stable": true, "transition_levels": [{"charges": "0/-1", "above_valence_band_eV": 1.52, "below_conduction_band_eV": 4.54}], "capture_of_a_carrier": {"charge_before": 0, "captures": "electron", "zero_phonon_line_eV": 4.54, "relaxation_energy_eV": 0.89, "mean_phonon_energy_meV": 74, "huang_rhys_factor": 12.1, "classical_barrier_to_nonradiative_capture_eV": 3.74, "emission_peak_if_radiative_eV": 3.65, "emission_width_at_300_K_eV": 0.64}}, "structure": {"cell": {"a": 10.037, "b": 6.321, "c": 7.426, "beta": 132.42}, "sites": [["Sc", "2a", 0, 0, 0], ["Al", "2a", 0.0914, 0, 0.6677], ["Al", "2a", 0.5068, 0, 0.0055], ["Al", "2a", 0.5827, 0, 0.6645], ["Al", "4b", 0.2544, 0.253, 0.5017], ["Al", "4b", 0.3413, 0.2476, 0.1728], ["N", "2a", 0.2063, 0, 1.0004], ["N", "2a", 0.2828, 0, 0.6683], ["N", "2a", 0.7004, 0, 0.0034], ["N", "2a", 0.762, 0, 0.6476], ["N", "4b", 0.0329, 0.2643, 0.1804], ["N", "4b", 0.4455, 0.2523, 0.5033]], "relaxed_in": "r²SCAN", "starting_structure": "an ordered model of a disordered alloy, made by putting other elements into a structure from the Materials Project or the Crystallography Open Database and relaxing it with the learned potential PET-OMat"}, "ground_state": {"method": "r²SCAN", "program": "our DFT code", "energy_above_hull_meV_per_atom": 84, "magnetic_order": "none"}, "notes_on_the_results": {"notes": ["VASP then relaxed the perfect cell and four of the defect's structures in DD-RSH-CAM, on the same lattice. The perfect cell's atoms hardly moved. The valence-band top is the perfect cell's highest level, moved by r²SCAN's step from its k-point to the true top. The gap of 6.07 eV is DD-RSH-CAM's by our DFT code on r²SCAN's structure, plus the 0.01 eV by which relaxing widened it at the cell's k-point. DD-RSH-CAM's share of exact exchange falls from 100% at short range to 22% at long range, which is the inverse of the crystal's electronic permittivity, and is half way between at 0.3 Å.", "With r²SCAN, VASP also relaxed the states that are stable or nearly so in a larger supercell, of 128 atoms whose images lie 11.9 Å apart, and corrected them likewise. That changed their energies by 0.00 eV at 0 and −0.03 eV at −1. DD-RSH-CAM wasn't run in that cell, and its energies at those charges are given the same changes.", "As the Fermi level rises through the gap, the defect's charge goes from 0 to −1. (0/−1) lies 1.52 eV above the valence-band top and 4.54 eV below the conduction-band bottom. No positive state was found to be stable in the gap (but no starting structure put a second hole into the first one's distortion).", "Counting from the valence-band top, the study from r²SCAN's energies, in HSE06's gap of 5.3 eV, has (0/−1) at 1.22 eV. That puts (0/−1) 4.13 eV below HSE06's conduction-band bottom. That study's energy at a charge of 0 isn't plain r²SCAN's, whose self-interaction tends to spread a carrier. The trapped hole's energy is taken from its orbital, as calculated in the same structure without that carrier.", "At a charge of −1, it has 4 N at 2.00 to 2.04 Å, where Sc had 4 N at 2.02 to 2.06 Å. At a charge of 0, with one unpaired electron and 67% of the atoms' spin on one N, it has 4 N at 1.97 to 2.24 Å, where Sc had 4 N at 2.02 to 2.06 Å.", "The defect's own relaxation in DD-RSH-CAM gained 0.03 eV at 0 and 0.01 eV at −1. With self-interaction taken out, the study in r²SCAN traps a hole 1.22 eV from the valence-band top, at a charge of 0. Methods can differ by half an eV or more on such a carrier, even on one structure.", "At a charge of 0 the defect can capture an electron from the conduction-band bottom, which frees 4.54 eV. The atoms then move, by 1.2 amu^½ Å in mass-weighted distance, and give 0.89 eV to phonons, so the emission peaks at 3.65 eV. Of that relaxation, 0.22 eV is the correction for the cell's size, mostly for the ions' polarisation beyond it. The motion and its forces are only those within the cell. By the forces that set off that motion, the phonons' mean energy is 74 meV, and so the Huang–Rhys factor is 12. That makes the band 0.60 eV wide at half its height in the cold, and 0.64 eV at 300 K. The two states' parabolas cross 3.7 eV up, which is the classical barrier to capture without light. Any error in DD-RSH-CAM's gap passes into these energies. Stiff modes rule the phonons' mean energy, so the Huang–Rhys factor is a lower bound. This hybrid's light wasn't checked against measurement.", "These further numbers aren't settled. A state at a charge of +1 isn't counted, since a carrier is held only weakly or loosely, and a distortion that wasn't calculated might trap it. If it is counted, then by DD-RSH-CAM's own states, at +1, 0 and −1, the uncounted state at a charge of +1 misses being stable by 0.19 eV. The energy of so spread a hole depends on the cell. At its one k-point, the perfect crystal's highest filled level lies 0.02 eV below the valence-band top, and the hole gains up to 0.45 eV by exchange with itself."]}, "run_times": {"this_property": ["Our DFT code, r²SCAN DFPT permittivity and Born charges with their ground state (16 atoms, 63 k-points, 63-point k-mesh for the density and further k-points of its own for the field's response): 28 s on 4 vCPUs (Intel Xeon 6975P-C).", "Our DFT code, RPA@r²SCAN dielectric matrix at one q-point with its ground state (16 atoms, 4 k-points, 725 empty bands, 150 eV screening cutoff): 11 s on 16 vCPUs (AMD EPYC).", "Our DFT code, DD-RSH-CAM single point (16 atoms, 32 k-points): 19 s on 16 vCPUs (AMD EPYC).", "Our DFT code, DD-RSH-CAM's screened stand-in single point with band energies (16 atoms, 32 k-points, bands at 3 k-points): 42 s on 16 vCPUs (AMD EPYC).", "Our DFT code, r²SCAN single point (16 atoms, 63 k-points): 8 s on 4 vCPUs (AMD EPYC).", "Our DFT code, HSE06 single point with band energies (16 atoms, 32 k-points, bands at 3 k-points): 47 s on 16 vCPUs (AMD EPYC).", "Our DFT code, r²SCAN single point with band energies (16 atoms, 108 k-points, bands at 4 k-points): 12 s on 4 vCPUs (AMD EPYC).", "Our DFT code, r²SCAN DFPT Γ-point phonons, permittivity and Born charges with their ground state (16 atoms, 63 k-points, 63-point k-mesh for the density and further k-points of its own for the field's response): 95 s on 16 vCPUs (Intel Xeon).", "pydefect, finite-size charge corrections, 21 runs: 2 to 3 s each on 4 vCPUs, summing to 44 s.", "Its runs, timed or not, include those on the perfect crystal, and the semilocal search for the defect's structures."]}}